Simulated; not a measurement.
{"formula": "AuCrS2", "space_group": "R-3m", "property": "surface energy and band edges", "of": {"face": "(0 1 -1 2)", "termination": "S, with AuCr at 0.63 Å beneath it as cut"}, "method": {"name": "r²SCAN on a slab, with HSE06 for the band edges that are marked so", "program": "dft", "known_error": "Magnets with a gap are untested, and on ten faces of other crystals ionisation energies were on average 0.8 eV too low in r²SCAN and 0.4 eV off in HSE06, and up to 1.7 and 1.1 too low."}, "notes": ["The slab was started in the crystal's magnetic order, and no other was tried at the face.", "The moments are sizes, for each element's outermost atoms, however deep those lie. Each is within a sphere whose radius is about 0.4 of its atom's shortest bond, so a change in that bond at the face changes the value by that alone.", "The cut breaks 7.6 Cr–S (2.40 Å) bonds per nm², for the two new faces together.", "The slab's atoms weren't shaken in DFT, so any distortion that orders the orbitals at the face may have been missed. In our tests with a U on six faces whose ions have a choice of orbitals, shaking lowered two surface energies, by 12 and 23%.", "The slab is bare and stoichiometric. A learned potential (PET-OMat) chose its cut and starting positions, from which r²SCAN relaxed it, with its middle held. A reconstruction may have been missed.", "The remaining notes are on the crystal's structure and ground state.", "With spin–orbit coupling a gap in r²SCAN is usually too narrow, so it needn't be nearer the real one than the gap without.", "r²SCAN can choose the wrong magnetic order, or give one to a crystal that really has none."], "caution": "The crystal's structure or ground state is in some doubt; see the notes after the results.", "values": {"surface_energy_J_per_m2": 0.58, "ionisation_energy_eV": 5.77, "electron_affinity_eV": 4.59, "ionisation_energy_hse06_eV": 6.09, "electron_affinity_hse06_eV": 4.23, "gap_at_face_eV": 1.18, "tensile_surface_stress_averaged_over_directions_N_per_m": 0.3, "outer_atoms_move_out_from_slab_middle_A": {"S": -0.07}, "moment_within_spheres_of_topmost_atoms_μB": {"Cr": 2.73}, "their_moment_within_spheres_in_the_crystal_μB": {"Cr": 2.74}}, "structure": {"cell": {"a": 3.539, "c": 21.336}, "sites": [["Au", "3a", 0, 0, 0], ["Cr", "3b", 0, 0, 0.5], ["S", "6c", 0, 0, 0.1077]], "relaxed_in": "r²SCAN", "starting_structure": "a measured one from the Crystallography Open Database", "slab": {"atoms": 48, "thickness_A": 17.7, "surface_cell": {"a": 3.54, "b": 14.8, "gamma": 90.0}}}, "ground_state": {"method": "r²SCAN", "program": "dft", "energy_above_hull_meV_per_atom": 0, "magnetic_order": "antiferromagnetic"}, "notes_on_the_results": {"notes": ["The values leave out spin–orbit coupling, which takes the crystal's gap from 1.18 to 1.05 eV, and can move both band edges.", "The remaining notes are on the crystal's structure and ground state.", "Without a U, the gap in r²SCAN of a compound with moments on an open d shell can be several times too narrow."]}, "run_times": {"this_property": ["The learned potential PET-OMat, first guess at the structure, which DFT may not use (8 atoms): 8 s on 4 vCPUs (Intel Xeon).", "The learned potential PET-OMat, screening and relaxations of candidate slabs, 3 runs (at most 96 atoms): from 83 s (1 face) to 4.2 min (12 faces) on 16 vCPUs (AMD EPYC), summing to 7.0 min.", "r²SCAN relaxation in a fixed cell, 9 runs (spin-polarised, cell with vacuum): from 36 s (32 atoms, 10 k-points, 4 steps) to 5.8 min (128 atoms, 8 k-points, 4 steps) on 16 vCPUs (AMD EPYC), summing to 18 min.", "r²SCAN single point, 17 runs (spin-polarised): from 19 s (16 atoms, 96 k-points) to 5.4 min (64 atoms, 64 k-points, cell with vacuum) on 16 vCPUs (AMD EPYC), summing to 27 min.", "r²SCAN single point, 3 runs (spin-polarised): from 17 s (8 atoms, 108 k-points) to 49 s (32 atoms, 4 k-points, cell with vacuum) on 4 vCPUs (AMD EPYC), summing to 87 s.", "r²SCAN single point with band energies, 3 runs (spin-polarised, cell with vacuum): from 1.9 min (48 atoms, 12 k-points, bands at 23 k-points) to 11 min (128 atoms, 8 k-points, bands at 17 k-points) on 16 vCPUs (AMD EPYC), summing to 20 min.", "r²SCAN single point with band energies (8 atoms, 49 k-points, bands at 1 k-point, spin-polarised): 8 s on 4 vCPUs (AMD EPYC).", "HSE06 single point with band energies (8 atoms, 49 k-points, bands at 3 k-points, spin-polarised): 30 s on 16 vCPUs (AMD EPYC).", "HSE06 single point, 4 runs (spin-polarised, cell with vacuum): from 1.7 min (32 atoms, 4 k-points) to 17 min (64 atoms, 6 k-points) on 16 vCPUs (AMD EPYC), summing to 36 min.", "Together these used 29 vCPU-hours.", "These runs were for 5 cuts of its faces together."]}}